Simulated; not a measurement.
{"title": "A matched pair for the selective deposition of HfO₂: HfCl₄, with SiMe₂(C₂H₄CF₃)(NMe₂) as the inhibitor, on W(110) and on Si₃N₄", "precursor": "HfCl₄ [hafnium tetrachloride]", "inhibitor": "SiMe₂(C₂H₄CF₃)(NMe₂) [(dimethylamino)dimethyl(3,3,3-trifluoropropyl)silane]", "series": ["Selective deposition: HfCl₄ [hafnium tetrachloride], after each inhibitor, on two surfaces. The first is bare W(110), and the second is amorphous Si₃N₄ with 4.3 NH₂ and 4.3 NH per nm²"], "method": "Plane-wave PAW DFT, on periodic slabs. Learned potentials quenched any glass and proposed the poses and paths, and r²SCAN+rVV10 refined the lowest, so it gives the structures, bond lengths and charges. The other functionals' energies are single points on those structures, with hybrids only where the slab has a gap. A lower pose or path may exist, and only a few sorts of first reaction were searched. On a layer those were up to three sorts at what is left of the surface, and one attack on the inhibitor.", "known_errors": "Such calculations failed our test of whether they predict a measured selectivity. A kinetic rule, which we fixed beforehand, turned their energies into a call of growth on one surface, on the other, or with no selectivity. It was right for 22 of 50 published cases (44%), where always saying “no selectivity” is right for 25. Of the 25 selective cases it got 6 and had 3 backwards, and it called 9 of the other 25 selective. Where all the functionals agreed it was right for 19 of 38. On 24 further cases it got 11, as does that same guess. This tests the slabs, the energies and that rule together, and says nothing of any one energy's accuracy. The simpler comparisons of rates that are given here weren't tested themselves, and neither they nor the methods' agreement should be read as a forecast of whether or where a film grows. Each surface is one small, ideal patch, which is taken to stay as it is. A rate is that of the most reactive site that was found, however scarce, so a face with few such sites can seem as reactive as one with many. Steps, grain boundaries, dirt, later reactions, the precursor's decomposition in the gas and the growth of nuclei are left out, so a ratio of first steps' rates isn't a film's selectivity. This method's transition states missed our check against measurements: r²SCAN+rVV10 put 18 of 19, mostly of small molecules on silicon and metals, lower against the gas than experiments do, and was off by 0.38 eV on average (76% of their mean size, or 3.7 decades in a rate at 250 °C), and rev-vdW-DF2 by 0.30 eV (59%). A second check judged r²SCAN+rVV10's mean errors by pass marks that we fixed beforehand. Its measurements are mostly of small molecules, and its desorptions mostly of weakly bound ones, near 200 K. The 55 free-energy barriers to desorption from metals were 22% off, mostly too high, which passes, but is no better than guessing one value for all (rev-vdW-DF2 was 30% off, mostly too low, and misses). Without Au and Ag r²SCAN+rVV10's error is 32%, which would miss. The 31 on bare oxides and graphite were 18% off, which passes (rev-vdW-DF2 was 29% off, and misses). The 20 prefactors of desorption were 1.5 decades off, mostly too high, which only just passes, but is no better than guessing one value for all. The 16 free-energy barriers to a first reaction on metals were 26% off, mostly too low, which misses (rev-vdW-DF2 was 26% off, mostly too low, and misses). The 14 free-energy barriers to a layer's decomposition on metals were 51% off, mostly too high, which misses, and is no better than guessing one value for all (rev-vdW-DF2 was 50% off, and misses). The worst was four times too high, in a perfect layer that left its fragments no free site, and 3 more layers gave no value. The 10 chances that a precursor reacts at a collision were 4.2 decades off, too high in 8, which misses, and is no better than guessing one value for all (rev-vdW-DF2 was 4.0 decades off, too high in 8, and misses). About half of those references are our estimates from the dose that saturates a face, whereas the calculation is for its best site. The 12 chances that H₂ or CH₄ reacts at a collision with a metal were 1.6 decades off, too high in 12, which passes (rev-vdW-DF2 was 1.0 decades off, too high in 10, and passes). The 43 full layers' densities were 27% off, which misses. On metals the outcome was right for 42 of 43 molecules that react on heating, and 18 of 27 that leave whole, which misses. Another 5 of its slowest cases hadn't ended. No rate was checked for a precursor of Mo, Ru or Hf, on a native oxide, or for any precursor on a layer. The Si₃N₄ slab isn't in its lowest form. The values here count from the slab as it was prepared, unless they say otherwise.", "definitions": "Energies are electronic ones, in eV, with no zero-point term. A binding energy, a top and a reaction energy count from the surface and the molecule apart, and are negative where they lie lower. A reaction's top is its highest saddle, or what stands in for one, and its products may lie higher still. Its barrier is that top above the whole molecule's bound state, as it's given. No barrier was searched between that state and the gas or a path's start, so the desorption barrier is taken as the binding's size. A reaction's values are those of the site where its path was followed, and its product may lie lower at another. A table of the fastest reaction's rates takes each method's own fastest at each temperature. But on a layer each reaction's way in from the gas was followed too, and gives the top where it's the harder step. A layer's loss counts from the intact layer, with any co-reactant apart. It's that of one of the better-held molecules, so a weaker one may go sooner, and the last ones later. A method that has no value for it is given r²SCAN+rVV10's in the fates. Those and the uptakes are a freshly dosed layer's, before any co-reactant. A star marks what is bound to the surface, and ·H a molecule or ligand that has taken up a hydrogen.", "rates": {"about": "Rates are by transition-state theory, from each named method's energies on r²SCAN+rVV10's structures, with a value for each temperature. The spread is the range of the methods' logarithms. rev-vdW-DF2 and optB88-vdW are close kin, so their agreement shows little. Gases are ideal, with their translation, rigid rotation, symmetry number and spin. Calculated vibrations are r²SCAN+rVV10's harmonic ones, of the whole molecule and of the surface's light atoms that it engages. A small imaginary one counts as real, and any under 50 cm⁻¹ is raised to that. Vibrations from the clean face are r²SCAN+rVV10's harmonic ones for the same sort of state without the inhibitor, so they leave out any entropy that crowding takes. Estimated vibrations come from a rule of ours, which turns a gas's rigid motions into soft vibrations and is fitted to calculated ones, so their prefactors are only typical ones. On 919 calculated states, most of them outside that fit, it misses the free energy's thermal part by 12% on average (about 13-fold in a rate at 280 °C), and by far more with bulky ligands, so it's shifted to match a like calculated state where there is one. Every site is taken to cover 0.2 nm², to match the calculated one, to ignore its neighbours and to trap each molecule that strikes it while it's empty. Desorption follows from that by detailed balance. “At once” marks a constant over kT/h, about 10¹³ s⁻¹, where this theory fails and no spread is given. A reaction's rate is how fast an unreacted site is converted for good, if that were its only reaction. A product can fall back until its by-product leaves, or until a further step uses it up, which is assumed to take a second. Only the time that a site spends unreacted is counted, so a rate can exceed that step's. A reaction with no barrier, whose product lies below the bound molecule, is taken straight from the gas, with no wait as that molecule, so its rate is an upper limit. An H atom that splits off an arriving molecule on a metal is assumed not to return. The rate includes the wait for a molecule, so it can't exceed the collisions, and methods that all reach that limit may still differ on the barrier. Tunnelling, other conformers and a weakly bound molecule's free gliding are left out, so the spread isn't the whole error. These are single steps on an ideal face, and not rates of growth.", "celsius": [150, 250, 350], "pressures_Pa": {"precursor": 10, "inhibitor": 100}}, "surfaces": {"W(110)": {"is": "bare W(110)", "work_function_eV": {"r²SCAN+rVV10": 4.99}}, "Si₃N₄": {"is": "amorphous Si₃N₄ with 4.3 NH₂ and 4.3 NH per nm²", "note": "This is one patch of 1.2 nm² of one glass, whose sites differ from each other and from other patches'. Its top has tetrahedra that share an edge, which may be unusually reactive.", "slab's_band_edges_from_the_vacuum_eV": {"r²SCAN+rVV10": {"highest_filled": -4.53, "lowest_empty": -0.76}, "HSE06-D3(BJ)": {"highest_filled": -5.15, "lowest_empty": -0.75}}}}, "precursor_on_the_clean_surfaces": {"W(110)": {"cell": "1.13 nm², 64 atoms before the gas, 3×3 k-points and 510 eV", "whole_molecule": {"held_by": "4 bonds between its Hf and the face's W and 3 bonds between its Cl and the face's W", "shortest_distances_Å": {"its Hf to the face's W": 2.76, "its Cl to the face's W": 2.51}, "its_most_stretched_bond": "Hf–Cl, by 10%", "bader_charge_of_the_bound_molecule_e": -0.65, "binding_energy_eV": {"r²SCAN+rVV10": -3.09, "rev-vdW-DF2": -2.74, "optB88-vdW": -2.7, "spread": "0.39 eV (13%)"}, "vibrations": "calculated", "desorption": {"log10_prefactor_per_second_at_250_C": 17.4, "log10_rate_constant_per_second": {"r²SCAN+rVV10": [-18.1, -11.3, -6.7], "rev-vdW-DF2": [-14.0, -8.0, -3.9], "optB88-vdW": [-13.5, -7.6, -3.6], "spread": [4.6, 3.7, 3.1]}}}, "fastest_reaction_by_r²SCAN+rVV10_at_250_C": {"equation": "HfCl₄ → HfCl₃* + Cl*", "doubts": ["Some of these results are doubtful; see the notes after them."], "sort": "scission of its Hf–Cl bond", "lengths_at_its_top_Å": {"Hf–Cl, parting": 3.27}, "bader_charge_of_the_gas's_atoms_at_its_end_e": -1.16, "barrier_eV": {"r²SCAN+rVV10": 0.07, "rev-vdW-DF2": 0.12, "optB88-vdW": 0.26, "spread": "0.19 eV"}, "top_eV": {"r²SCAN+rVV10": -3.02, "rev-vdW-DF2": -2.62, "optB88-vdW": -2.44, "spread": "0.58 eV (19%)"}, "reaction_energy_eV": {"rev-vdW-DF2": -2.66, "optB88-vdW": -2.48}, "vibrations": "calculated", "log10_prefactor_per_second_at_250_C": 12.2, "notes_on_the_results": {"doubts": ["By r²SCAN+rVV10 at 250 °C its product mostly falls back, so its rate rests on the assumed further step, and would be higher if that is quicker, as when its parts move apart on the metal or one of them desorbs."]}}, "log10_rate_of_the_fastest_reaction_per_site_per_second": {"r²SCAN+rVV10": [-0.8, -0.7, -0.6], "rev-vdW-DF2": [-1.3, -1.1, -1.0], "optB88-vdW": [-3.1, -2.6, -2.2], "spread": [2.3, 1.9, 1.6]}}, "Si₃N₄": {"cell": "1.16 nm², 105 atoms before the gas, 1×1 k-points and 510 eV", "whole_molecule": {"held_by": "2 bonds between its Hf and the face's N and 1 hydrogen bond between its Cl and the face's H", "shortest_distances_Å": {"its Hf to the face's N": 2.32, "its Cl to the face's H": 2.37}, "its_most_stretched_bond": "Hf–Cl, by 7%", "bader_charge_of_the_bound_molecule_e": -0.2, "binding_energy_eV": {"r²SCAN+rVV10": -2.08, "rev-vdW-DF2": -1.84, "optB88-vdW": -2.03, "HSE06-D3(BJ)": -2.35, "ωB97M-V": -2.29, "spread": "0.51 eV (25%)"}, "vibrations": "calculated", "desorption": {"log10_prefactor_per_second_at_250_C": 17.7, "log10_rate_constant_per_second": {"r²SCAN+rVV10": [-5.6, -1.1, 1.9], "rev-vdW-DF2": [-2.8, 1.1, 3.8], "optB88-vdW": [-5.0, -0.7, 2.3], "HSE06-D3(BJ)": [-8.9, -3.8, -0.3], "ωB97M-V": [-8.2, -3.2, 0.1], "spread": [6.1, 4.9, 4.1]}}}, "fastest_reaction_by_r²SCAN+rVV10_at_250_C": {"equation": "N–H* + HfCl₄ → N–HfCl₃* + HCl", "sort": "exchange of its Cl with the face's N–H", "lengths_at_its_top_Å": {"N–H, parting": 1.52, "Hf–Cl, parting": 4.18, "Hf–N, forming": 2.13}, "barrier_eV": {"r²SCAN+rVV10": 0.79, "rev-vdW-DF2": 0.77, "optB88-vdW": 0.8, "HSE06-D3(BJ)": 0.85, "ωB97M-V": 0.97, "spread": "0.20 eV (25%)"}, "top_eV": {"r²SCAN+rVV10": -1.29, "rev-vdW-DF2": -1.07, "optB88-vdW": -1.22, "HSE06-D3(BJ)": -1.5, "ωB97M-V": -1.33, "spread": "0.43 eV (33%)"}, "reaction_energy_with_the_by_product_in_the_gas_eV": {"r²SCAN+rVV10": -0.81, "rev-vdW-DF2": -0.64, "optB88-vdW": -0.76, "HSE06-D3(BJ)": -1.02, "ωB97M-V": -0.99, "spread": "0.38 eV (47%)"}, "desorption_barrier_of_the_by_product_eV": {"r²SCAN+rVV10": 0.48, "rev-vdW-DF2": 0.44, "optB88-vdW": 0.48, "HSE06-D3(BJ)": 0.49, "ωB97M-V": 0.37, "spread": "0.12 eV (25%)"}, "vibrations": "calculated", "log10_prefactor_per_second_at_250_C": 12.0}, "log10_rate_of_the_fastest_reaction_per_site_per_second": {"r²SCAN+rVV10": [2.4, 4.0, 4.1], "rev-vdW-DF2": [3.1, 4.1, 4.1], "optB88-vdW": [2.3, 4.0, 4.1], "HSE06-D3(BJ)": [1.6, 3.9, 4.1], "ωB97M-V": [1.7, 3.7, 4.0], "spread": [1.5, 0.4, 0.1]}}}, "inhibitor_on_the_clean_surfaces": {"W(110)": {"cell": "1.13 nm², 64 atoms before the gas, 3×3 k-points and 570 eV", "whole_molecule": {"held_by": "1 bond between its N and the face's W", "shortest_distances_Å": {"its N to the face's W": 2.43}, "its_most_stretched_bond": "Si–N, by 6%", "bader_charge_of_the_bound_molecule_e": -0.14, "binding_energy_eV": {"r²SCAN+rVV10": -1.53, "rev-vdW-DF2": -1.21, "optB88-vdW": -1.3, "spread": "0.32 eV (21%)"}, "vibrations": "calculated", "desorption": {"log10_prefactor_per_second_at_250_C": 20.1, "log10_rate_constant_per_second": {"r²SCAN+rVV10": [2.3, 5.7, 8.0], "rev-vdW-DF2": [6.1, 8.8, 10.6], "optB88-vdW": [5.0, 7.9, 9.9], "spread": [3.8, 3.1, 2.6]}}}, "fastest_reaction_by_r²SCAN+rVV10_at_250_C": {"equation": "SiMe₂(C₂H₄CF₃)(NMe₂) → C₇H₁₅F₃NSi* + H*, by C–H scission", "doubts": ["Some of these results are doubtful; see the notes after them."], "sort": "scission of one of its C–H bonds", "lengths_at_its_top_Å": {"C–H, parting": 1.38}, "bader_charge_of_the_gas's_atoms_at_its_end_e": -1.13, "barrier_eV": {"r²SCAN+rVV10": 0.32, "rev-vdW-DF2": 0.34, "optB88-vdW": 0.43, "spread": "0.11 eV (34%)"}, "top_eV": {"r²SCAN+rVV10": -1.22, "rev-vdW-DF2": -0.87, "optB88-vdW": -0.87, "spread": "0.35 eV (29%)"}, "reaction_energy_eV": {"r²SCAN+rVV10": -2.58, "rev-vdW-DF2": -2.12, "optB88-vdW": -2.06, "spread": "0.52 eV (20%)"}, "vibrations": "calculated", "log10_prefactor_per_second_at_250_C": 12.3, "notes_on_the_results": {"doubts": ["Its reaction energy is that of a lower form of the product, to which no way was calculated."]}}, "log10_rate_of_the_fastest_reaction_per_site_per_second": {"r²SCAN+rVV10": [5.3, 5.2, 5.2], "rev-vdW-DF2": [5.3, 5.2, 4.8], "optB88-vdW": [5.3, 5.2, 4.8], "spread": [0.0, 0.0, 0.4]}, "other_reactions": [{"equation": "SiMe₂(C₂H₄CF₃)(NMe₂) → SiMe₂(C₂H₄CF₃)* + NMe₂*", "doubts": ["Some of these results are doubtful; see the notes after them."], "r²SCAN+rVV10": {"top_eV": -0.93, "reaction_energy_eV": -2.55}, "notes_on_the_results": {"doubts": ["Another proposed path, which might be lower, came to nothing in DFT.", "On its path the molecule comes near its periodic image, so the values include that contact.", "Its reaction energy is that of a lower form of the product, to which no way was calculated."]}}, {"equation": "SiMe₂(C₂H₄CF₃)(NMe₂) → SiC₆H₁₃NF₃* + CH₃*", "doubts": ["Some of these results are doubtful; see the notes after them."], "r²SCAN+rVV10": {"top_eV": -0.74, "reaction_energy_eV": -3.19}, "notes_on_the_results": {"doubts": ["Its reaction energy is that of a lower form of the product, to which no way was calculated."]}}]}, "Si₃N₄": {"cell": "1.16 nm², 105 atoms before the gas, 1×1 k-points and 570 eV", "whole_molecule": {"held_by": "1 hydrogen bond between its N and the face's H and 1 hydrogen bond between its F and the face's H", "shortest_distances_Å": {"its N to the face's H": 2.18, "its F to the face's H": 2.12}, "bader_charge_of_the_bound_molecule_e": -0.03, "binding_energy_eV": {"r²SCAN+rVV10": -0.9, "rev-vdW-DF2": -0.76, "optB88-vdW": -1.06, "HSE06-D3(BJ)": -0.9, "ωB97M-V": -0.96, "spread": "0.30 eV (33%)"}, "vibrations": "calculated", "desorption": {"log10_prefactor_per_second_at_250_C": 18.8, "log10_rate_constant_per_second": {"r²SCAN+rVV10": [9.4, 11.2, 12.4], "rev-vdW-DF2": [11.0, 12.5, "at once"], "optB88-vdW": [7.4, 9.6, 11.1], "HSE06-D3(BJ)": [9.3, 11.1, 12.3], "ωB97M-V": [8.6, 10.5, 11.8], "spread": [3.6, 2.9, null]}}}, "fastest_reaction_by_r²SCAN+rVV10_at_250_C": {"equation": "N–H* + SiMe₂(C₂H₄CF₃)(NMe₂) → N–SiMe₂(C₂H₄CF₃)* + HNMe₂", "sort": "exchange of its NMe₂ with the face's N–H", "lengths_at_its_top_Å": {"N–H, parting": 1.76, "H–N, forming": 1.06, "Si–N, forming": 2.52}, "barrier_eV": {"r²SCAN+rVV10": 1.38, "rev-vdW-DF2": 1.31, "optB88-vdW": 1.36, "HSE06-D3(BJ)": 1.36, "ωB97M-V": 1.4, "spread": "0.09 eV (7%)"}, "top_eV": {"r²SCAN+rVV10": 0.49, "rev-vdW-DF2": 0.55, "optB88-vdW": 0.3, "HSE06-D3(BJ)": 0.46, "ωB97M-V": 0.44, "spread": "0.25 eV (51%)"}, "reaction_energy_with_the_by_product_in_the_gas_eV": {"r²SCAN+rVV10": -0.58, "rev-vdW-DF2": -0.49, "optB88-vdW": -0.68, "HSE06-D3(BJ)": -0.67, "ωB97M-V": -0.64, "spread": "0.19 eV (33%)"}, "desorption_barrier_of_the_by_product_eV": {"r²SCAN+rVV10": 0.44, "rev-vdW-DF2": 0.36, "optB88-vdW": 0.47, "HSE06-D3(BJ)": 0.49, "ωB97M-V": 0.46, "spread": "0.13 eV (30%)"}, "vibrations": "calculated", "log10_prefactor_per_second_at_250_C": 11.0}, "log10_rate_of_the_fastest_reaction_per_site_per_second": {"r²SCAN+rVV10": [-9.7, -8.4, -7.5], "rev-vdW-DF2": [-10.5, -9.0, -8.0], "optB88-vdW": [-7.5, -6.6, -6.0], "HSE06-D3(BJ)": [-9.3, -8.1, -7.2], "ωB97M-V": [-9.1, -7.9, -7.1], "spread": [3.0, 2.4, 2.0]}}}, "inhibitor_layers": {"W(110)": {"form": "a layer of SiC₆H₁₃NF₃ and CH₃ from SiMe₂(C₂H₄CF₃)(NMe₂), held by Si–W and N–W bonds (SiMe₂(C₂H₄CF₃)(NMe₂) → SiC₆H₁₃NF₃* + CH₃*)", "molecules_in_the_cell": 2, "molecules_per_nm2": 1.3, "height_Å": 6.5, "bonds_to_the_face_of_its_largest_fragment": {"Si–W": {"for_each_molecule": 2.5, "mean_Å": 2.72}, "N–W": {"for_each_molecule": 1.0, "mean_Å": 2.27}}, "share_of_the_face_hidden_from_above": 0.82, "widest_opening_from_above_Å": 2.2, "widest_opening_with_one_missing_Å": 6.1, "energy_of_adding_the_first_eV": {"r²SCAN+rVV10": -3.08, "rev-vdW-DF2": -2.64, "optB88-vdW": -2.53, "spread": "0.55 eV (18%)"}, "loss_by_heat": {"equation": "C₆H₁₃F₃NSi* → CH₃* + C₅H₁₀F₃NSi*", "doubts": ["Only the scission of one of each molecule's Si–C bonds was searched. Its other bonds may part far sooner.", "Some of these results are doubtful; see the notes after them."], "top_eV": {"r²SCAN+rVV10": 0.93, "rev-vdW-DF2": 0.88, "optB88-vdW": 0.89, "spread": "0.05 eV (5%)"}, "reaction_energy_eV": {"r²SCAN+rVV10": 0.66, "rev-vdW-DF2": 0.62, "optB88-vdW": 0.64, "spread": "0.04 eV (6%)"}, "vibrations": "calculated and estimated", "log10_rate_of_crossing_its_top_per_molecule_per_second": {"r²SCAN+rVV10": [2.2, 4.3, 5.7], "rev-vdW-DF2": [2.7, 4.7, 6.0], "optB88-vdW": [2.7, 4.6, 6.0], "spread": [0.5, 0.4, 0.3]}, "notes_on_the_results": {"doubts": ["By r²SCAN+rVV10 at 250 °C its product mostly falls back, so its rate of crossing is an upper limit on its decomposing by this path.", "In C₆H₁₃F₃NSi* → CH₃* + C₅H₁₀F₃NSi* nothing was followed to the gas. Its products lie where the path ended, which may be far above their lowest places. So the molecule may decompose nearly as fast as it crosses that top."]}}}, "Si₃N₄": {"no_layer": "No layer was built, since by r²SCAN+rVV10 the whole molecule leaves within a second even at 100 °C, and no reaction that was found would leave a lasting product within an hour at 1 kPa and up to 400 °C."}}, "precursor_on_a_full_layer": {"W(110)": {"note": "These take the layer as given, though r²SCAN+rVV10 doesn't show it to stay at 150 or 250 or 350 °C.", "cell": "1.48 nm², with 140 atoms in the slab and its layer, 2×2 k-points and a cutoff of 570 eV", "doubts": ["Some of these results are doubtful; see the notes after them."], "not_searched": ["No further reaction was searched, since in the learned potential the precursor reacts freely with the face itself."], "whole_molecule": {"held_by": "bonding of its Hf to the face's W and bonding of its Cl to the face's W", "shortest_distances_Å": {"its Cl to the face's W": 2.57, "its Hf to the face's W": 2.82}, "height_of_its_Hf_above_the_undisturbed_layer's_highest_heavy_atom_Å": -4.5, "bader_charge_of_the_bound_molecule_e": -0.65, "binding_energy_eV": {"r²SCAN+rVV10": -1.91, "rev-vdW-DF2": -1.57, "optB88-vdW": -1.62, "spread": "0.34 eV (18%)"}, "vibrations": "estimated", "desorption": {"log10_prefactor_per_second_at_250_C": 18.3, "log10_rate_constant_per_second": {"r²SCAN+rVV10": [-3.7, 0.5, 3.4], "rev-vdW-DF2": [0.3, 3.8, 6.1], "optB88-vdW": [-0.3, 3.3, 5.7], "spread": [4.0, 3.3, 2.7]}}}, "fastest_reaction_by_r²SCAN+rVV10_at_250_C": {"equation": "HfCl₄ → HfCl₃* + Cl*", "doubts": ["Some of these results are doubtful; see the notes after them."], "sort": "scission of its Hf–Cl bond", "lengths_at_its_top_Å": {"Hf–Cl, parting": 2.79}, "barrier_eV": {"r²SCAN+rVV10": 0.07, "rev-vdW-DF2": 0.11, "optB88-vdW": 0.16, "spread": "0.09 eV"}, "top_eV": {"r²SCAN+rVV10": -1.84, "rev-vdW-DF2": -1.46, "optB88-vdW": -1.46, "spread": "0.38 eV (21%)"}, "reaction_energy_eV": {"r²SCAN+rVV10": -1.95, "rev-vdW-DF2": -1.59, "optB88-vdW": -1.59, "spread": "0.36 eV (18%)"}, "vibrations": "from the clean face and estimated", "log10_prefactor_per_second_at_250_C": 13.1, "notes_on_the_results": {"doubts": ["By r²SCAN+rVV10 at 250 °C its product mostly falls back, so its rate rests on the assumed further step, and would be higher if that is quicker.", "The search moved inhibitors by up to 1.8 Å across the face, and the energies include that. No barrier to those moves was calculated, so the layer may block more than this shows."]}}, "log10_rate_of_the_fastest_reaction_per_site_per_second": {"r²SCAN+rVV10": [0.5, 0.5, 0.4], "rev-vdW-DF2": [0.2, 0.1, -1.7], "optB88-vdW": [-0.4, -0.3, -1.7], "spread": [0.9, 0.8, 2.1]}, "notes_on_the_results": {"doubts": ["The search moved inhibitors by up to 1.8 Å across the face, and the energies include that. No barrier to those moves was calculated, so the layer may block more than this shows."]}}}, "precursor_on_a_layer_with_one_molecule_missing": {"W(110)": {"note": "These take the layer as given, though r²SCAN+rVV10 doesn't show it to stay at 150 or 250 or 350 °C.", "cell": "1.48 nm², with 112 atoms in the slab and its layer, 2×2 k-points and a cutoff of 570 eV", "not_searched": ["No further reaction was searched, since in the learned potential the precursor reacts freely with the face itself."], "whole_molecule": {"held_by": "bonding of its Hf to the face's W and bonding of its Cl to the face's W", "shortest_distances_Å": {"its Cl to the face's W": 2.52, "its Hf to the face's W": 2.75}, "height_of_its_Hf_above_the_undisturbed_layer's_highest_heavy_atom_Å": -2.5, "bader_charge_of_the_bound_molecule_e": -0.77, "binding_energy_eV": {"r²SCAN+rVV10": -2.97, "rev-vdW-DF2": -2.58, "optB88-vdW": -2.63, "spread": "0.39 eV (13%)"}, "vibrations": "estimated", "desorption": {"log10_prefactor_per_second_at_250_C": 18.3, "log10_rate_constant_per_second": {"r²SCAN+rVV10": [-16.4, -9.7, -5.2], "rev-vdW-DF2": [-11.7, -6.0, -2.1], "optB88-vdW": [-12.3, -6.4, -2.5], "spread": [4.7, 3.7, 3.1]}}}, "fastest_reaction_by_r²SCAN+rVV10_at_250_C": {"equation": "HfCl₄ → its products* (Hf–Cl parted)", "doubts": ["Some of these results are doubtful; see the notes after them."], "sort": "the reaction of a pose as DFT relaxed it", "reaction_energy_eV": {"r²SCAN+rVV10": -3.04, "rev-vdW-DF2": -2.69, "optB88-vdW": -2.67, "spread": "0.37 eV (12%)"}, "vibrations": "estimated", "notes_on_the_results": {"doubts": ["No barrier was found on the path to its product, so its rate is an upper limit.", "That nothing hinders its way from the gas is the learned potential's finding alone."]}}, "log10_rate_of_the_fastest_reaction_per_site_per_second": {"r²SCAN+rVV10": [4.2, 4.1, 4.1], "rev-vdW-DF2": [4.2, 4.1, 4.1], "optB88-vdW": [4.2, 4.1, 4.1], "spread": [0.0, 0.0, 0.0]}, "other_reactions": [{"equation": "HfCl₄ → HfCl₃* + Cl*", "r²SCAN+rVV10": {"top_eV": -2.75, "reaction_energy_eV": -3.13}, "notes_on_the_results": {"doubts": ["At 250 °C its product mostly falls back."]}}]}}, "comparison": {"about": "These are calculated steps on ideal slabs, and no forecast of whether or where a film grows, even where the methods agree. A rule that we built on such steps called 22 of 50 published cases of selective deposition rightly (44%), where always saying “no selectivity” gets 25. What follows comes from the same states as the rates above. The precursor's uptake is how often an empty site gains it for at least a second. Where the bound molecule stays that long, every collision is assumed to count, less any that a calculated saddle before that state turns back. Otherwise it's the collisions times the chance of its likeliest reaction that leaves its central atom there. It has a range where a product can fall back or carry that atom off, or where the whole molecule, if it ignored its neighbours, would fill most sites but leaves within a second, as the further step that uses that state up takes a second or no time. Where r²SCAN+rVV10 has a by-product leave within that second, its calculated exit is the further step, and gives no range. By our own criterion the inhibitor stays where a lone molecule takes the layer's form within 100 s at 100 Pa, and then can't return to the gas within a second. A form that loses an H to a metal, or an acidic one to a bare metallic nitride's N or a metal's adsorbed O (whose hop to the metal is assumed), stays instead unless it's over 0.2 eV uphill in free energy, with that H adsorbed or gone as H₂ at 0.1 Pa, and always where we lack the H's energy. The layer is then taken to be complete, unless heat removes one of its molecules, or takes one over the top of a scission on a metal (other than a β hydrogen's), within a second, which may only thin it, and the precursor then has no rate. Nor has it where a form that wouldn't last crosses such a top, or loses one of two fragments other than H, sooner than it returns to the gas. Otherwise, where no form stays the surface is taken to be clean, though a few molecules may still break there, and where only another form does, whose layer wasn't calculated, the precursor has no rate. A layer is full by our own cut-off on what a further molecule gains, and a missing molecule's site is as it was before the inhibitor came. Further bonds, cross-links and reactions of a molecule's leftover ligands are left out, and only a few sorts of loss were searched. A form that has given off a by-product is assumed not to return, though on a hydroxylated oxide it might, by taking a neighbouring OH's proton.", "the_inhibitor's_fate": {"W(110)": {"note": "These leave out a possible way of decomposing, which wasn't searched.", "r²SCAN+rVV10": ["thins or decomposes", "thins or decomposes", "thins or decomposes"], "rev-vdW-DF2": ["thins or decomposes", "thins or decomposes", "thins or decomposes"], "optB88-vdW": ["thins or decomposes", "thins or decomposes", "thins or decomposes"]}, "Si₃N₄": {"r²SCAN+rVV10": ["reacts too slowly to stay", "reacts too slowly to stay", "reacts too slowly to stay"], "rev-vdW-DF2": ["reacts too slowly to stay", "reacts too slowly to stay", "reacts too slowly to stay"], "optB88-vdW": ["reacts too slowly to stay", "reacts too slowly to stay", "reacts too slowly to stay"], "HSE06-D3(BJ)": ["reacts too slowly to stay", "reacts too slowly to stay", "reacts too slowly to stay"], "ωB97M-V": ["reacts too slowly to stay", "reacts too slowly to stay", "reacts too slowly to stay"]}}, "log10_of_the_precursor's_uptake_on_W(110)_over_that_on_Si₃N₄": {"without the inhibitor": {"r²SCAN+rVV10": [0.0, 0.0, 0.0], "rev-vdW-DF2": [0.0, 0.0, 0.0], "optB88-vdW": [0.0, 0.0, 0.0], "spread": [0.0, 0.0, 0.0]}}, "at_250_C": {"the inhibitor": "By r²SCAN+rVV10, on W(110) the inhibitor thins or decomposes, and on Si₃N₄ it reacts too slowly to stay. On W(110) heat breaks up a better-held molecule of the layer in very roughly 10^-4 s (C₆H₁₃F₃NSi* → CH₃* + C₅H₁₀F₃NSi*, +0.7 eV), though its fragments may rejoin. What that leaves can differ from the calculated gap. On W(110) the layer's form comes from a reaction in which its Si–C bond parts, but a lone molecule mostly reacts by scission of one of its C–H bonds, from which no way to that form was calculated.", "without the inhibitor": "By r²SCAN+rVV10, on W(110) the precursor binds by 3.1 eV and stays, and is assumed to be taken up at every collision, which is an upper limit, as any barrier on its way in is left out. On Si₃N₄ the precursor binds by 2.1 eV and stays, and is assumed to be taken up at every collision, which is an upper limit, as any barrier on its way in is left out. Its calculated uptake is within tenfold on the two by all 3 methods. It's over 1 s⁻¹ on both by all 3 methods."}}}